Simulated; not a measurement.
{"formula": "Rh5Pt7", "space_group": "P-1", "property": "plasma frequency and Fermi velocity", "method": {"name": "r²SCAN", "program": "The DFT code and BoltzTraP2 26.3.1", "known_error": "In our tests on 28 metals, its plasma frequencies missed the measured ones by 13% in the median and were mostly too high, most of all in the magnets Fe and FeSn, at 1.7 and 2.6 times the measured."}, "notes": ["These are the figures of the magnetic order that is given, and can change much with that order.", "The remaining notes are on the crystal's structure and ground state.", "The magnetic orders were compared without spin–orbit coupling, which is strong on Rh, and can change which is lowest.", "r²SCAN can give a metal moments that are too large, or that the real one lacks, and can choose the wrong order."], "caution": "Some of these results are doubtful; see the notes after them.", "structure": {"cell": {"a": 4.763, "b": 4.766, "c": 9.128, "alpha": 79.87, "beta": 84.93, "gamma": 60.03}, "sites": [["Rh", "1a", 0, 0, 0], ["Rh", "2i", 0.3349, 0.0822, 0.7472], ["Rh", "2i", 0.334, 0.8361, 0.5005], ["Pt", "1g", 0, 0.5, 0.5], ["Pt", "2i", 0.0003, 0.2462, 0.2512], ["Pt", "2i", 0.333, 0.5836, 0.2525], ["Pt", "2i", 0.3356, 0.3306, 0.9995]], "relaxed_in": "r²SCAN", "starting_structure": "a calculated one from the Alexandria database"}, "values": {"plasma_frequency_eV": null, "rms_fermi_velocity_1e5_m_per_s": null, "resistivity_times_mean_free_path_1e-16_ohm_m2": null, "spin_polarisation_of_current_percent": null}, "ground_state": {"method": "r²SCAN", "program": "dft", "energy_above_hull_meV_per_atom": 6, "magnetic_order": "ferromagnetic"}, "notes_on_the_results": {"notes": ["The sums over the Fermi surface are at 300 K, without spin–orbit coupling. The plasma frequency is Drude's, unscreened. All electrons are taken to have one mean free path λ, which isn't calculated. Correlations that make electrons heavier are left out. The figures below failed a check, so they are only a guide, and aren't given as values.", "The plasma frequency is 6.30 eV at 18° from [1−10], 6.22 at 25° from [110] and 5.91 at 6° from [011], with a root mean square of 6.14. The root-mean-square velocity is 3.80 × 10⁵ m/s.", "The resistivity times λ is 5.42 × 10⁻¹⁶ Ω m² at 17° from the normal to the bc plane, 5.47 at 28° from [110] and 6.05 at 18° from c, with a harmonic mean of 5.63.", "The mean plasma frequency is 4.44 eV for the majority spin and 4.25 eV for the minority spin, which add in squares. In these sums the two spins have 0.90 and 0.58 states per eV and atom, with root-mean-square velocities of 3.52 and 4.19 × 10⁵ m/s. With one relaxation time, the current's spin polarisation is 4%, in favour of the majority spin.", "These figures aren't settled: between the two densest k-meshes that were used, the lowest, the middle and the highest plasma frequency differ by 0.38, 0.38 and 0.36 eV, and their root mean square by 6%.", "A check of the slopes at some points suggests that the interpolation makes the plasma frequency about 5% too low."]}, "run_times": {"this_property": ["r²SCAN single point with band energies, 64 runs (12 atoms, 594 k-points, spin-polarised): from 39 s (bands at 371 k-points) to 4.1 min (bands at 343 k-points) on 16 vCPUs, summing to 1.8 h.", "BoltzTraP2, band interpolation and Boltzmann transport, 3 runs (12 atoms): from 13 s (31 bands, 252 irreducible k-points) to 29 s (32 bands, 1,711 irreducible k-points) on 4 vCPUs (Intel Xeon), summing to 59 s.", "BoltzTraP2, band interpolation and Boltzmann transport, 2 runs (12 atoms, 32 bands): 2.6 min (4,739 irreducible k-points) and 9.4 min (14,450 irreducible k-points) on 32 vCPUs.", "Together these used 36 vCPU-hours."]}}